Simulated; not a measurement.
{"material": "amorphous SiO₂", "defect": "Ba in place of Si", "method": "These results are calculated by density functional theory, in the hybrid HSE06 unless a key names another functional. The film is modelled by 6 periodic cells, with no surface, which were chosen from 12 for a low energy, a wide gap and few dangling bonds. First the learned potential PET-MAD-S 1.6 quenched them from the melt at about 80 K/ps, with springs to keep hot anions from pairing. r²SCAN then aged each by keeping whichever of over 100 local disturbances lowered it, and r²SCAN+rVV10 relaxed it to zero stress. Plain r²SCAN then relaxed its atoms once more. Each site is a random Si atom of a cell. The film only relaxes about the defect, and isn't melted or annealed with it, so an impurity that was there during growth may be bonded otherwise. Our plane-wave PAW DFT code relaxed each charge at fixed volume and spin, first in r²SCAN (500 eV) from distorted starts and from the neighbouring charges' structures, and then in HSE06 (450 eV) from the best of those, at the k-point (¼, ¼, ¼), with Γ too for the band edges. Spin–orbit coupling and zero-point motion are left out. Charged cells have Kumagai and Oba's correction, and vertical levels that of Gake et al., both in our own code, with the film's dielectric constants from perturbation theory in r²SCAN, at Γ in one to three of its cells.", "known_error": "In our tests, mostly on vacancies, H and main-group guests in oxides and nitrides, a site's thermodynamic level in HSE06 moved by 0.05 eV in VASP at the same structures (root mean square), by 0.2 in a cell four times as large, and by 0.2 with 60% more starts, which moved a mean of six sites by 0.1. Most hardly moved, and a few by 1 eV or more. Those starts moved HSE06's vertical levels by 0.4 eV, and formation energies in both HSE06 and r²SCAN by 0.2, apart from two sites in Si₃N₄. Where we compared them, HSE06's gaps of such cells lay from about 1.5 eV under measured ones (SiO₂ and AlN) to about 1 over (Nb₂O₅), so whether a level near an edge is in a real film's gap isn't settled.", "check_against_measurements": "In HSE06, eleven vertical levels in amorphous oxides were 0.9 eV from measured absorption, photoemission and detrapping energies (root mean square), which misses our bar of 0.6, though an absorption also has the attraction that these leave out. The error in a change was 1.2 eV, against 2.1 for predicting none. HSE06's thermodynamic levels in two silicate glasses failed against redox potentials in melts: under 80% of pairs were in order, and changes were worse than predicting none. A melt compensates each charge and these cells don't, and the errors follow the defect's charge, by about 1 eV for each unit.", "warnings": ["Some of these results are doubtful; see the notes after them."], "definitions": "A level is the Fermi level at which two relaxed charges are equal in energy, whatever barrier lies between them. A vertical level keeps the atoms of its first charge, and has no attraction between electron and hole. Each method's edges are its own highest filled and lowest empty levels of the same cell with nothing added. They can be tail states, and they and the film's own traps can lie on the miscoordinated atoms that a fast quench leaves. U is the level at which a charge gains an electron less that at which it loses one. It is given only at sites where every carrier is on or beside the defect, and the spin on the Ba changes in both steps with no bond between anions made or broken, so its mean needn't be the difference of the mean levels. A carrier counts as spread if under about half of it lies in a sphere of 15 atoms' volume. So small a cell can't hold a shallow, hydrogen-like state. A state with no unpaired electron is spin-restricted. Each method has its own state of each charge, which is the lowest that it found, except that one with a spread carrier has to be 0.7 eV lower to count, and one with a carrier trapped elsewhere 0.5 eV. Charges that weren't tried can be lower, as the film itself can trap further carriers. A bond is any contact within 0.45 Å of the covalent radii's sum that no third atom bridges at over 80°. Formation energies have the Fermi level at the method's own valence edge, and exchange atoms with bcc Ba and Si. They leave out what the glass itself gained, where undoing the defect shows a gain. If the Ba held all the change, its formal valence would be the charge plus 4. An atom's spin or share is that in its Voronoi cell.", "charges_tried": ["0", "−1", "−2"], "site": "5 of 6", "place_angstrom": [7.87, 10.96, 6.2], "bonds_of_the_Si_that_was_there_in_r2scan": "O at 1.60, O at 1.61, O at 1.61, O at 1.62 Å", "the_host_cells_atoms_by_number_of_bonds_in_r2scan": {"O": {"2": 72}, "Si": {"4": 36}}, "structure_before_relaxing_made_from_the_r2scan_host": {"lattice_angstrom": [[11.877, -0.06, -0.297], [-0.068, 11.385, -0.465], [-0.317, -0.476, 11.243]], "positions_angstrom": {"O1": [5.76, 6.25, 10.24], "O2": [6.48, -0.36, 7.38], "O3": [9.84, 4.15, 0.96], "O4": [4.8, 6.81, 7.69], "O5": [5.25, 3.54, -0.12], "O6": [11.4, 9.49, 7.95], "O7": [1.22, 1.02, 10.57], "O8": [0.94, 4.47, 8.99], "O9": [3.06, 2.71, 9.34], "O10": [4.76, 6.53, 3.7], "O11": [6.75, 5.13, 1.15], "O12": [8.39, 1.08, 6.36], "O13": [3.46, 5.29, 9.33], "O14": [11.2, 0.19, 5.59], "O15": [4.84, 10.05, 8.8], "O16": [8.43, 9.53, -0.23], "O17": [0.31, 7.93, 6.27], "O18": [10.52, 5.15, 7.31], "O19": [1.69, 4.62, 3.09], "O20": [1.73, 10.85, 5.32], "O21": [11.64, 9.66, 3.37], "O22": [7.74, 4.56, 10.16], "O23": [7.79, 10.16, 4.8], "O24": [3.38, 1.71, 6.04], "O25": [1.14, 8.69, 1.66], "O26": [3.09, -0.08, 7.99], "O27": [7.16, 10.96, 9.42], "O28": [11.54, 10.78, 1.01], "O29": [11.13, 3.67, 3.34], "O30": [5.88, 9.14, 3.41], "O31": [1.48, 3.14, 5.09], "O32": [8.21, 7.13, 0.59], "O33": [2.55, 6.49, 1.58], "O34": [5.38, 1.32, 9.15], "O35": [4.0, 4.14, 4.92], "O36": [0.9, 0.68, 3.74], "O37": [10.39, 8.42, 1.27], "O38": [9.08, 2.22, 2.79], "O39": [0.43, 2.06, 1.6], "O40": [10.5, 5.2, 9.89], "O41": [5.85, 4.47, 8.34], "O42": [8.43, 3.48, 5.41], "O43": [0.14, 6.98, 8.76], "O44": [8.76, 6.06, 5.4], "O45": [2.18, 11.55, 1.0], "O46": [9.72, 10.61, 9.69], "O47": [0.37, 5.49, 5.24], "O48": [2.37, 10.06, 9.78], "O49": [11.27, 2.87, 10.47], "O50": [2.61, 6.65, 6.09], "O51": [4.87, 4.12, 2.52], "O52": [2.78, 4.05, 7.15], "O53": [8.74, 4.79, 3.16], "O54": [9.83, 7.63, 7.18], "O55": [2.08, 3.88, 0.6], "O56": [8.58, 0.67, 0.89], "O57": [3.46, 8.61, 2.96], "O58": [8.94, 10.24, 7.17], "O59": [8.21, 9.15, 2.38], "O60": [2.93, 8.65, 7.65], "O61": [7.23, 0.16, 3.11], "O62": [4.5, 8.36, 5.51], "O63": [6.49, 4.88, 4.53], "O64": [12.04, 5.45, 0.88], "O65": [10.86, 0.6, 8.24], "O66": [10.53, 2.55, 6.63], "O67": [8.22, 3.13, 7.99], "O68": [8.02, 5.79, 7.86], "O69": [1.38, 7.4, 3.87], "O70": [1.12, 1.52, 7.31], "O71": [4.06, 1.26, -0.15], "O72": [6.72, 2.42, 1.75], "Si73": [2.38, 0.64, 6.76], "Si74": [1.17, 6.89, 5.38], "Si75": [8.08, 4.83, 4.62], "Si76": [5.0, 4.93, 3.92], "Si77": [8.91, 2.57, 6.63], "Si78": [0.38, 11.02, 4.43], "Si79": [1.68, 5.13, 1.58], "Si80": [2.34, -0.01, 11.17], "Si81": [4.96, 5.73, 8.9], "Si82": [11.41, 1.22, 6.86], "Si83": [0.97, 2.71, 0.21], "Si84": [2.16, 7.78, 2.51], "Si85": [0.64, 4.23, 4.26], "Si86": [2.52, 4.12, 8.73], "Si87": [3.27, 9.99, 8.44], "Si88": [7.87, 1.35, 2.16], "Si89": [11.62, 9.34, 1.76], "Si90": [11.41, 7.98, 7.39], "Si91": [5.91, 3.77, 1.33], "Si92": [10.19, 10.55, 8.15], "Si93": [8.62, 11.03, -0.79], "Si94": [7.47, 4.44, 8.57], "Si95": [5.99, -0.18, 8.91], "Si96": [4.7, 8.15, 3.91], "Si97": [9.28, 6.15, 6.92], "Si98": [3.75, 7.59, 6.74], "Si99": [-0.37, 5.43, 8.9], "Si100": [9.73, 3.69, 2.53], "Si101": [0.83, 0.6, 2.14], "Si102": [4.27, 1.99, 10.14], "Si103": [7.25, 6.03, -0.09], "Si104": [8.8, 8.56, 1.0], "Si105": [10.65, 4.21, 11.17], "Si106": [7.23, 10.04, 3.3], "Si107": [2.95, 3.27, 5.77], "Ba108": [7.87, 10.96, 6.2]}}, "gap_in_hse06_ev": 7.45, "gap_in_r2scan_ev": 6.3, "levels": [{"charges": "0/−1", "above_valence_edge_in_hse06_ev": 3.88, "below_conduction_edge_in_hse06_ev": 3.57, "above_valence_edge_in_r2scan_ev": 2.74, "notes_on_hse06": ["Here the spin changes on the atoms beside the Ba, and hardly on the Ba itself."]}, {"charges": "−1/−2", "above_valence_edge_in_hse06_ev": 4.31, "below_conduction_edge_in_hse06_ev": 3.14, "above_valence_edge_in_r2scan_ev": 3.54, "notes_on_hse06": ["Here the spin changes on the atoms beside the Ba, and hardly on the Ba itself."]}], "vertical_levels": [{"from_charge": "−1", "to_charge": "0", "above_valence_edge_in_hse06_ev": 1.08, "below_conduction_edge_in_hse06_ev": 6.37}, {"from_charge": "−1", "to_charge": "−2", "above_valence_edge_in_hse06_ev": 6.47, "below_conduction_edge_in_hse06_ev": 0.98}, {"from_charge": "−2", "to_charge": "−1", "above_valence_edge_in_hse06_ev": 2.75, "below_conduction_edge_in_hse06_ev": 4.7}], "states_in_hse06": [{"charge": "0", "unpaired_electrons": 0, "carriers": "on or beside the defect", "lowest_of_the_charges_tried_at_fermi_levels": "below 3.88 eV", "formation_energy_in_r2scan_ev": 5.39, "bonds_of_the_added_Ba": "O at 2.31, O at 2.38, O at 2.96, O at 3.08, O at 3.16, O at 3.19 Å", "new_bonds_between_anions": ["O2–O12 at 1.43 Å"], "other_minima": [{"uncorrected_energy_over_this_in_hse06_ev": 0.15, "unpaired_electrons": 0}, {"uncorrected_energy_over_this_in_hse06_ev": 1.26, "unpaired_electrons": 2}], "unpaired_electrons_tried_in_either_method": [0, 2], "starts": {"HSE06": 4, "r²SCAN": 23}, "largest_force_ev_per_angstrom": 0.007, "relaxed_positions_of_atoms_that_moved_over_0.15_angstrom": {"O2": [6.42, 0.46, 7.09], "O5": [5.24, 3.75, 0.01], "O6": [11.5, 8.99, 8.48], "O7": [1.4, 1.02, 10.67], "O8": [0.98, 4.16, 9.1], "O11": [6.84, 5.29, 1.17], "O12": [7.8, 0.56, 6.71], "O14": [11.12, 0.11, 5.47], "O15": [5.01, 10.35, 8.35], "O16": [8.64, 9.48, -0.82], "O18": [10.61, 4.67, 7.33], "O22": [7.56, 4.35, 10.1], "O23": [8.4, 9.76, 3.98], "O26": [2.95, 0.11, 8.0], "O27": [7.41, 11.02, 8.93], "O32": [8.43, 7.06, 0.11], "O34": [5.56, 1.53, 9.37], "O36": [1.04, 0.56, 3.76], "O37": [10.22, 8.62, 1.2], "O38": [9.23, 1.96, 2.53], "O39": [0.66, 2.03, 1.72], "O40": [10.47, 4.97, 9.84], "O41": [5.71, 4.5, 8.25], "O42": [8.19, 2.96, 5.44], "O43": [0.24, 6.57, 8.67], "O44": [8.95, 5.52, 5.4], "O45": [2.34, 11.46, 1.02], "O46": [9.94, 10.88, 9.7], "O48": [2.73, 10.15, 9.79], "O49": [11.29, 2.73, 10.64], "O51": [5.09, 4.12, 2.65], "O53": [8.48, 4.33, 3.2], "O54": [9.91, 7.2, 7.17], "O56": [8.33, 0.54, 0.6], "O58": [9.4, 9.9, 7.28], "O59": [7.6, 9.11, 1.51], "O60": [3.03, 8.82, 7.58], "O61": [7.17, 0.13, 2.9], "O63": [6.47, 4.84, 4.82], "O65": [11.53, 0.08, 8.19], "O66": [10.05, 1.89, 6.95], "O67": [7.8, 2.81, 8.02], "O68": [8.08, 5.44, 7.79], "O70": [0.96, 1.64, 7.05], "O71": [4.22, 1.37, 0.01], "O72": [6.87, 2.5, 1.63], "Si73": [2.25, 0.71, 6.69], "Si75": [8.01, 4.4, 4.72], "Si77": [8.47, 2.07, 6.76], "Si80": [2.55, 0.02, 11.24], "Si82": [11.34, 0.93, 6.85], "Si87": [3.39, 10.19, 8.31], "Si88": [7.87, 1.26, 1.96], "Si90": [11.44, 7.71, 7.52], "Si91": [6.06, 3.88, 1.39], "Si92": [10.52, 10.29, 8.29], "Si93": [8.73, 11.07, -1.12], "Si94": [7.29, 4.24, 8.53], "Si95": [6.15, 0.18, 8.73], "Si97": [9.42, 5.69, 6.93], "Si99": [-0.33, 5.08, 8.91], "Si100": [9.69, 3.51, 2.5], "Si101": [0.99, 0.53, 2.17], "Si102": [4.38, 2.11, 10.3], "Si104": [8.74, 8.59, 0.52], "Si106": [7.31, 9.92, 2.88], "Ba108": [7.64, 8.99, 6.1]}}, {"charge": "−1", "unpaired_electrons": 1, "carriers": "on or beside the defect", "lowest_of_the_charges_tried_at_fermi_levels": "above 3.88 eV and below 4.31 eV", "formation_energy_in_r2scan_ev": 8.14, "correction_included_in_hse06_ev": 0.17, "bonds_of_the_added_Ba": "O at 2.39, O at 2.54, O at 2.55, O at 2.74, O at 3.07, O at 3.13 Å", "atoms_with_most_spin": [{"atom": "O2", "spin": 0.52, "from_the_added_atom_angstrom": 2.7, "bonds": "Si at 1.61, Ba at 2.74 Å"}, {"atom": "O12", "spin": 0.44, "from_the_added_atom_angstrom": 2.6, "bonds": "Si at 1.59, Ba at 2.55 Å"}], "other_minima": [{"uncorrected_energy_over_this_in_hse06_ev": 0.2, "unpaired_electrons": 1}], "unpaired_electrons_tried_in_either_method": [1], "starts": {"HSE06": 4, "r²SCAN": 15}, "largest_force_ev_per_angstrom": 0.013, "relaxed_positions_of_atoms_that_moved_over_0.15_angstrom": {"O2": [6.15, 0.0, 7.08], "O5": [5.26, 3.69, -0.05], "O6": [11.76, 9.03, 8.72], "O7": [1.35, 1.09, 10.67], "O8": [0.99, 4.33, 9.07], "O10": [4.94, 6.53, 3.71], "O11": [6.87, 5.25, 1.1], "O12": [8.21, 0.47, 6.65], "O15": [4.93, 10.25, 8.68], "O16": [8.7, 9.44, -0.83], "O17": [0.18, 8.04, 6.33], "O18": [10.59, 4.7, 7.33], "O19": [1.54, 4.73, 3.1], "O22": [7.61, 4.3, 10.05], "O23": [8.48, 9.7, 3.86], "O26": [3.05, 0.07, 7.98], "O27": [7.39, 10.85, 8.83], "O31": [1.42, 3.28, 5.09], "O32": [8.49, 7.01, 0.1], "O34": [5.57, 1.44, 9.33], "O37": [10.22, 8.63, 1.24], "O38": [9.27, 1.95, 2.41], "O39": [0.57, 2.09, 1.7], "O41": [5.69, 4.41, 8.26], "O42": [8.26, 2.91, 5.42], "O43": [0.1, 6.75, 8.53], "O44": [8.97, 5.48, 5.35], "O46": [9.87, 10.86, 9.55], "O47": [0.26, 5.61, 5.24], "O48": [2.55, 10.18, 9.79], "O50": [2.52, 6.75, 6.15], "O51": [5.1, 4.13, 2.6], "O53": [8.47, 4.28, 3.16], "O54": [9.75, 7.19, 7.2], "O56": [8.31, 0.54, 0.5], "O58": [10.15, 9.48, 7.12], "O59": [7.57, 9.05, 1.45], "O60": [3.03, 8.79, 7.62], "O61": [7.22, 0.09, 2.83], "O63": [6.48, 4.75, 4.79], "O65": [11.57, 0.22, 8.25], "O66": [10.22, 2.09, 6.98], "O67": [7.83, 2.72, 7.97], "O68": [8.01, 5.35, 7.69], "O70": [1.08, 1.67, 7.11], "O71": [4.18, 1.36, -0.05], "O72": [6.87, 2.47, 1.6], "Si74": [1.06, 7.02, 5.46], "Si75": [8.03, 4.34, 4.71], "Si77": [8.6, 2.01, 6.73], "Si80": [2.48, 0.06, 11.23], "Si82": [11.44, 1.06, 6.9], "Si85": [0.53, 4.34, 4.28], "Si87": [3.35, 10.15, 8.39], "Si88": [7.89, 1.23, 1.89], "Si90": [11.2, 8.01, 7.47], "Si91": [6.07, 3.85, 1.34], "Si92": [10.8, 10.29, 8.36], "Si93": [8.7, 11.02, -1.19], "Si94": [7.29, 4.14, 8.47], "Si95": [6.06, 0.02, 8.69], "Si97": [9.38, 5.67, 6.89], "Si99": [-0.34, 5.26, 8.86], "Si100": [9.7, 3.51, 2.46], "Si102": [4.38, 2.07, 10.23], "Si103": [7.33, 5.96, -0.26], "Si104": [8.77, 8.55, 0.52], "Si106": [7.33, 9.88, 2.83], "Ba108": [7.82, 9.32, 6.12]}}, {"charge": "−2", "unpaired_electrons": 0, "lowest_of_the_charges_tried_at_fermi_levels": "above 4.31 eV", "formation_energy_in_r2scan_ev": 11.67, "correction_included_in_hse06_ev": 1.18, "bonds_of_the_added_Ba": "O at 2.42, O at 2.44, O at 2.55, O at 2.61, O at 3.04 Å", "unpaired_electrons_tried_in_either_method": [0], "starts": {"HSE06": 2, "r²SCAN": 9}, "largest_force_ev_per_angstrom": 0.034, "relaxed_positions_of_atoms_that_moved_over_0.15_angstrom": {"O1": [5.81, 6.21, 10.08], "O2": [5.8, -0.38, 7.17], "O6": [11.68, 9.07, 8.75], "O11": [6.83, 5.24, 1.06], "O12": [8.49, 0.58, 6.5], "O15": [4.81, 10.21, 9.02], "O16": [8.74, 9.46, -0.84], "O17": [0.13, 7.99, 6.34], "O18": [10.55, 4.82, 7.29], "O19": [1.54, 4.72, 3.09], "O22": [7.62, 4.3, 10.03], "O23": [8.47, 9.68, 3.73], "O25": [0.99, 8.69, 1.72], "O27": [7.28, 10.8, 8.83], "O32": [8.48, 7.02, 0.08], "O34": [5.49, 1.37, 9.28], "O37": [10.16, 8.65, 1.29], "O38": [9.22, 1.97, 2.43], "O39": [0.54, 2.1, 1.71], "O41": [5.7, 4.35, 8.26], "O42": [8.43, 3.09, 5.46], "O43": [0.1, 6.79, 8.56], "O44": [8.91, 5.69, 5.35], "O46": [9.79, 10.91, 9.45], "O50": [2.49, 6.75, 6.16], "O51": [5.07, 4.13, 2.56], "O53": [8.52, 4.38, 3.16], "O54": [9.68, 7.27, 7.34], "O56": [8.33, 0.56, 0.49], "O58": [10.22, 9.52, 7.03], "O59": [7.47, 9.05, 1.36], "O60": [3.05, 8.75, 7.66], "O61": [7.16, 0.09, 2.77], "O63": [6.49, 4.75, 4.75], "O65": [11.59, 0.26, 8.26], "O66": [10.39, 2.28, 7.02], "O67": [7.92, 2.74, 7.95], "O68": [7.95, 5.38, 7.69], "O70": [1.18, 1.69, 7.16], "O72": [6.85, 2.48, 1.58], "Si74": [1.03, 6.98, 5.47], "Si75": [8.07, 4.46, 4.71], "Si77": [8.78, 2.08, 6.71], "Si88": [7.87, 1.24, 1.87], "Si89": [11.49, 9.42, 1.79], "Si90": [11.17, 8.04, 7.49], "Si91": [6.04, 3.84, 1.29], "Si92": [10.77, 10.34, 8.3], "Si93": [8.65, 11.03, -1.24], "Si94": [7.31, 4.12, 8.45], "Si95": [5.89, -0.13, 8.69], "Si97": [9.31, 5.78, 6.91], "Si99": [-0.37, 5.3, 8.83], "Si100": [9.69, 3.53, 2.46], "Si103": [7.33, 5.96, -0.3], "Si104": [8.74, 8.56, 0.5], "Si106": [7.28, 9.87, 2.75], "Ba108": [7.79, 9.63, 6.07]}}], "notes_on_the_results": {"warnings": ["HSE06 often shares a hole between two O in silica, as at five of our six sites of Al there, where spin resonance finds it on one."]}}